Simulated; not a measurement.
{"material": "amorphous Si₉₁Zr₉ oxynitride with 39% N", "nominal_atomic_percent": {"N": 24.41, "O": 38.18, "Si": 34.04, "Zr": 3.37}, "how_its_cells_were_made": "The learned potential PET-MAD-S 1.6 cooled 6 melts of about 98 atoms (starting temperature 3800 to 4300 K) at 85 to 95 K/ps, with its pressure corrected to DFT's, to 45% of their starting temperature, and then to 300 K in a few ps. VASP, in r²SCAN+rVV10 without spin, then relaxed each glass's atoms and volume at 0 K. Springs kept the hot anions from pairing. So fast a quench leaves more disorder than a real glass has, and the composition may really crystallise or unmix.", "cell": "Number 3 of 6. One cell's values scatter about the glass's.", "atoms_in_the_cell": {"N": 24, "O": 38, "Si": 34, "Zr": 3}, "structure": {"method": "A learned potential's quench, last relaxed in r²SCAN+rVV10 by our DFT code.", "cubic_cell_side_angstrom": 11.029, "positions_angstrom": {"N": [[8.46, 10.99, 7.74], [7.62, 10.32, 4.0], [5.28, 1.65, 3.07], [10.56, 8.61, 10.99], [1.58, 1.51, 6.09], [3.48, 10.33, 3.04], [0.8, 0.37, 3.68], [1.73, 7.05, 0.78], [0.81, 6.89, 9.09], [6.3, 4.25, 2.32], [4.13, 7.88, 5.16], [6.44, 3.57, 4.96], [3.49, 8.65, 7.7], [2.27, 2.11, 9.89], [2.34, 9.89, 5.44], [0.08, 5.14, 5.2], [6.78, 8.07, 5.8], [4.23, 0.77, 0.67], [8.04, 9.03, 10.05], [2.99, 11.01, 8.08], [1.81, 9.24, 10.08], [7.78, 1.61, 2.21], [2.36, 4.13, 5.36], [4.92, 1.56, 9.18]], "O": [[3.51, 6.15, 10.0], [4.25, 2.09, 5.64], [5.93, 2.75, 0.47], [9.13, 10.93, 0.42], [8.48, 5.0, 3.88], [3.99, 6.11, 1.93], [8.44, 2.36, 10.67], [2.15, 6.48, 6.61], [6.02, 10.33, 1.79], [6.51, 9.39, 8.25], [5.55, 4.63, 9.71], [7.79, 7.05, 8.14], [1.23, 9.7, 1.74], [2.35, 7.86, 3.27], [3.05, 2.97, 7.76], [8.27, 8.84, 1.72], [7.14, 1.37, 5.29], [5.96, 5.99, 4.35], [0.96, 4.25, 7.79], [9.0, 3.53, 5.95], [8.88, 6.15, 6.12], [1.64, 4.59, 10.23], [10.34, 1.77, 1.65], [10.71, 10.67, 6.03], [1.7, 5.33, 2.92], [5.82, 7.19, 9.79], [5.02, 10.5, 6.14], [4.62, 6.2, 7.53], [9.51, 1.46, 4.16], [9.01, 8.81, 6.49], [0.49, 3.1, 3.46], [4.52, 9.83, 9.99], [6.05, 8.26, 3.21], [10.73, 9.44, 8.34], [6.78, 0.35, 10.1], [1.95, 1.25, 1.58], [7.11, 2.84, 7.63], [3.39, 3.41, 1.0]], "Si": [[3.11, 8.96, 4.2], [1.8, 6.25, 10.22], [1.33, 5.1, 6.42], [1.19, 4.38, 4.1], [6.4, 2.57, 2.01], [10.84, 1.68, 3.2], [5.48, 2.2, 4.65], [3.34, 1.53, 8.64], [5.1, 0.28, 10.3], [2.93, 1.93, 0.49], [4.71, 0.17, 2.22], [9.43, 4.95, 5.22], [5.72, 7.54, 4.63], [9.08, 9.29, 0.36], [7.53, 2.92, 6.1], [6.84, 4.79, 3.82], [1.81, 3.56, 9.02], [3.51, 10.1, 6.71], [8.07, 0.88, 3.77], [7.06, 9.41, 2.67], [2.47, 6.59, 2.25], [1.11, 0.13, 5.37], [8.12, 7.45, 6.59], [1.91, 10.94, 2.5], [2.72, 2.62, 6.04], [4.87, 6.03, 9.13], [9.82, 10.07, 7.2], [8.94, 1.45, 0.9], [3.57, 7.26, 6.75], [3.13, 9.58, 9.11], [7.63, 10.38, 9.08], [7.01, 8.04, 9.14], [0.35, 8.44, 9.4], [1.16, 8.67, 0.55]], "Zr": [[6.97, 10.11, 6.13], [6.69, 2.66, 9.59], [4.82, 4.7, 0.84]]}}, "density": {"method": "The volume that VASP's r²SCAN+rVV10 gave after the learned potential's quench.", "known_error": "It was 4% from the measured density (root mean square) in 45 oxide glasses and dense films.", "g_per_cm3": 2.69}, "thermal_conductivity": {"method": "Calculated by the harmonic theory of Allen and Feldman, in r²SCAN+rVV10 without spin, by our plane-wave PAW DFT code. That relaxed the cell's atoms again at its volume, to 0.003 eV/Å, and found its force constants by perturbation theory, at 500 eV and Γ. They were interpolated to 4×4×4 wavevectors, with the long-ranged forces of the Born charges. A mode's diffusivity sums its couplings to the others by the heat flux, and we gave that sum's delta function a Gaussian's standard deviation of 1.6 meV, which is four spacings of the lower half of the modes. The modes have Bose–Einstein statistics, and the structure is frozen at every temperature. Anharmonicity, the long free paths of sound waves, any electrons' heat and a film's interfaces are left out.", "known_error": "It usually reads low, and it failed its check on films. For about 55 bulk oxide glasses at room temperature, it gave a median 0.8 of the measured value, and 0.65 to 1.1 for eight in ten. About a quarter of those were measured as diffusivities, which we multiplied by our own heat capacities. For 19 oxide and nitride films the median was 0.8 too, but that range was 0.5 to 1.6, and it predicted the changes between one laboratory's films no better than assuming none. In–Zn and In–Ga–Zn oxides read 0.45 to 0.75, and no oxide of Hf or Zr could be checked. Other temperatures are nearly unchecked, and the cold values can be much lower still, as Si₃N₄'s was at 100 K.", "at_300_k_w_per_m_k": 0.963, "along_x_y_and_z_at_300_k_w_per_m_k": [0.943, 0.933, 1.01], "by_temperature_w_per_m_k": {"100 K": 0.423, "150 K": 0.623, "200 K": 0.77, "250 K": 0.879, "300 K": 0.963, "400 K": 1.08, "500 K": 1.15, "600 K": 1.2}}, "dielectric_response": {"method": "Perturbation theory in r²SCAN+rVV10 by our DFT code, on a shifted 2×2×2 mesh, with the ions' part from the harmonic modes at Γ. One soft mode can dominate that part in a cell.", "known_error": "These weren't themselves checked against measurements. In 356 oxide cells both constants were a median 2% above those of a method in VASP, whose static constant erred by about 25% against measured oxides. That one was 1.6 to 1.8 times too high for five of nine films with much La or Zr, and only 0.4 to 0.6 of the four highest measured constants, those of Nb₂O₅, SrTa₂O₆, LaLuO₃ and a bismuth borate.", "electronic_dielectric_constant": 2.9, "static_dielectric_constant": 6.08, "mean_born_charges_e": {"N": -2.15, "O": -1.88, "Si": 3.23, "Zr": 4.3}}, "run_times": ["r²SCAN+rVV10 relaxation, perturbation theory with a field and Allen–Feldman sums in our DFT code (99 atoms): 382 s on 16 vCPUs (AMD EPYC)."]}